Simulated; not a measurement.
{"formula": "KBa2ReO6", "space_group": "P2_1/c", "property": "effective masses", "method": {"name": "r²SCAN without spin–orbit coupling or phonons, as the bare bands' conductivity masses, averaged over each edge's carriers at 300 K", "program": "The DFT code and BoltzTraP2 26.3.1", "known_error": "We have no test on bands as narrow as its holes', whose masses depend strongly on the functional, and whose real carriers often hop as small polarons, while in our tests the electrons' masses of 12 semiconductors were 8% off HSE06's."}, "notes": ["A carrier's mass is the harmonic mean over directions.", "The distance to the next band is the least at one k-point, among the states within 0.1 eV of the edge.", "Spin–orbit coupling on its heavy atoms can change the masses markedly.", "Coordinates of k are in the reciprocal axes of the conventional cell.", "The remaining notes are on the crystal's structure and ground state.", "The gap in r²SCAN is typically 20 to 30% too narrow, by our tests."], "structure": {"cell": {"a": 6.038, "b": 6.267, "c": 10.525, "beta": 125.02}, "sites": [["K", "2a", 0, 0, 0], ["Ba", "4e", 0.2365, 0.0474, 0.7469], ["Re", "2d", 0.5, 0, 0.5], ["O", "4e", 0.2099, 0.1667, 0.4637], ["O", "4e", 0.2853, 0.747, 0.9459], ["O", "4e", 0.3767, 0.0369, 0.2919]], "relaxed_in": "r²SCAN", "starting_structure": "a calculated one from the Alexandria database"}, "values": {"electron_mass_mₑ": 1.4, "electron_masses_by_direction_mₑ": {"along b": 1.2, "at 3° from the normal to the bc plane": 1.2, "at 3° from c": 1.9}, "electron_density_of_states_mass_mₑ": 1.8, "effective_density_of_conduction_states_at_300_K_per_cm3": 6e+19, "conduction_bottom_at": "Γ", "distance_to_the_next_conduction_band_eV": 0.0, "hole_mass_mₑ": 7.4, "hole_masses_by_direction_mₑ": {"along b": 3.9, "at 10° from a": 10, "at 10° from the normal to the ab plane": 20}, "hole_density_of_states_mass_mₑ": 12, "effective_density_of_valence_states_at_300_K_per_cm3": 1.1e+21, "valence_top_at": "near k = (0.05, 0.46, 0.29)", "distance_to_the_next_valence_band_eV": 0.0}, "ground_state": {"method": "r²SCAN", "program": "dft", "energy_above_hull_meV_per_atom": 0, "magnetic_order": "none"}, "run_times": {"this_property": ["r²SCAN single point with band energies, 5 runs (20 atoms, 36 k-points): from 6 s (bands at 55 k-points) to 18 s (bands at 254 k-points) on 16 vCPUs, summing to 66 s.", "r²SCAN single point with band energies (20 atoms, 36 k-points, bands at 1 k-point): 8 s on 4 vCPUs (Intel Xeon).", "BoltzTraP2, band interpolation and Boltzmann transport (20 atoms, 10 bands, 552 irreducible k-points): 6 s on 4 vCPUs (AMD EPYC).", "Together these used 19 vCPU-minutes."]}}